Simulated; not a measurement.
{"formula": "LaSbS2Br2", "space_group": "P2_1/c", "property": "point defect", "of": {"defect": "La vacancy", "site": ["La", "4e", 0.3775, 0.6239, 0.256]}, "method": {"name": "HSE06 supercell at one k-point, with the atoms held where r²SCAN+rVV10 left them after a search in PBEsol, and corrected for its size", "program": "VASP 6.6.1, with our DFT code for the band gap and the permittivities, and pydefect 0.10.1 for the correction"}, "notes": ["Charges from +1 to −3 were calculated, in a supercell of 96 atoms whose images lie 12.7 Å apart. There, at one mean-value k-point, away from Γ, VASP relaxed 61 defect structures with PBEsol, and then, with r²SCAN+rVV10, the best at each charge that the defect held. A relaxation stops, often at its first step in the second functional, once it is predicted to gain under 4 meV more in the first or 8 meV in the second, and that gain is counted. One that runs out of steps may have up to 50 meV left. The size correction (after Kumagai and Oba) uses a static permittivity of 9.7 to 13.4 by axis. Of two sites it is on the one that is lowest at a charge of −3, by 0.47 eV in PBEsol. Its other charges were started only there, and on another site its levels may differ.", "At a charge of −1 or above, the vacancy's holes can bond the anions around it in many ways. So further starting structures brought those anions together, or moved one towards the empty site. The most promising new structures, if any, were also relaxed in r²SCAN+rVV10, and count where it finds them clearly lower. A still lower one isn't ruled out.", "Only the nearest neighbours are listed, so longer bonds may be left out.", "The remaining notes are on the crystal's structure and ground state.", "The gap in r²SCAN+rVV10 is typically 20 to 30% too narrow, by our tests."], "caution": "Some of these results are doubtful; see the notes after them.", "values": {"host_band_gap_eV": 2.99, "stable_charges": [1, -1, -3], "further_charges_may_be_stable": true, "transition_levels": [{"charges": "+1/-1", "above_valence_band_eV": 0.75, "below_conduction_band_eV": 2.24}, {"charges": "-1/-3", "above_valence_band_eV": 1.74, "below_conduction_band_eV": 1.25}]}, "structure": {"cell": {"a": 8.796, "b": 9.226, "c": 17.235, "beta": 104.43}, "sites": [["La", "4e", 0.1125, 0.1307, 0.2354], ["La", "4e", 0.3775, 0.6239, 0.256], ["Sb", "4e", 0.2277, 0.6584, 0.9462], ["Sb", "4e", 0.2328, 0.0464, 0.9569], ["S", "4e", 0.0287, 0.6498, 0.4492], ["S", "4e", 0.1613, 0.6699, 0.8017], ["S", "4e", 0.1644, 0.0703, 0.8121], ["S", "4e", 0.4262, 0.6481, 0.4483], ["Br", "4e", 0.0532, 0.617, 0.1261], ["Br", "4e", 0.3375, 0.5668, 0.6573], ["Br", "4e", 0.3419, 0.1801, 0.6647], ["Br", "4e", 0.4223, 0.1208, 0.3685]], "relaxed_in": "r²SCAN+rVV10", "starting_structure": "a measured one from the Crystallography Open Database"}, "ground_state": {"method": "r²SCAN+rVV10", "program": "our DFT code", "energy_above_hull_meV_per_atom": 0, "magnetic_order": "none"}, "notes_on_the_results": {"notes": ["VASP then ran HSE06 on six of the defect's structures and on the perfect cell, with the atoms held. Those are the states that were stable in r²SCAN or might become so, and the hybrid hasn't tested any other charge. The valence-band top is the perfect cell's highest level, moved by r²SCAN's step from its k-point to the true top, and the gap of 3.0 eV is HSE06's by our DFT code. These values leave out spin–orbit coupling, which narrows the ground state's gap by 0.07 eV.", "As the Fermi level rises through the gap, the defect's charge goes from +1 to −1, then −3. (+1/−1) lies 0.75 eV above the valence-band top and 2.24 eV below the conduction-band bottom. It takes more than one electron at once (negative U), and there the charge 0 lies 0.70 eV higher. (−1/−3) lies 1.74 eV above the valence-band top and 1.25 eV below the conduction-band bottom. It takes more than one electron at once (negative U), and there the charge −2 lies 0.57 eV higher.", "Counting from the valence-band top, the study from r²SCAN+rVV10's energies, in the same gap, has (+1/−1) at 0.74 eV; (−1/−3) at 1.60 eV.", "At a charge of −3, its 3 nearest S (at first 2.93 to 3.24 Å away) move by up to 0.2 Å outwards and 0.2 Å inwards, and its 6 nearest Br (at first 3.09 to 3.30 Å away) move by up to 0.6 Å outwards and 0.1 Å inwards. At a charge of −1, one S atom nearby moves 1.1 Å towards the site, and then has 1 S at 2.05 Å, while 2 other S atoms move 0.7 to 0.8 Å. At a charge of +1, one S atom nearby moves 1.9 Å towards the site, and then has 2 S at 2.07 Å.", "The study in r²SCAN has these doubts, which the hybrid hasn't tested. With the Fermi level at the valence-band top, Sb on La's site and a distant vacancy of Sb together cost 0.6 eV less, so there this vacancy may turn into such a pair.", "HSE06 often makes so wide a gap too narrow, by a few tenths of an eV or, in the widest, by over 2 eV, so levels may lie further from one edge or both than is given, and one just inside the true gap may be missed."], "on_the_method": {"known_error": "This sort of defect wasn't checked systematically, but donors' levels deeper than 0.1 eV were 0.3 eV from measured ones on average, and anion vacancies' 0.5 eV."}}, "run_times": {"this_property": ["Our DFT code, r²SCAN single point, 2 runs (48 atoms): 24 s (36 k-points) and 37 s (12 k-points) on 16 vCPUs.", "Our DFT code, r²SCAN single point with band energies, 2 runs (48 atoms, 12 k-points): 36 s (bands at 38 k-points) and 37 s (bands at 37 k-points) on 16 vCPUs (AMD EPYC).", "Our DFT code, HSE06 single point with band energies (48 atoms, 4 k-points, bands at 3 k-points): 15 min on 32 vCPUs (Intel Xeon).", "Our DFT code, r²SCAN single point with band energies (48 atoms, 16 k-points, bands at 4 k-points): 39 s on 16 vCPUs (Intel Xeon).", "Our DFT code, r²SCAN DFPT Γ-point phonons, permittivity and Born charges with their ground state (48 atoms, 12 k-points, further k-points of its own for the field's response): 15 min on 16 vCPUs (Intel Xeon).", "pydefect, finite-size charge corrections, 79 runs: 1 to 13 s each on 4 vCPUs, summing to 3.6 min.", "Its runs, timed or not, include those on the perfect crystal, and the semilocal search for the defect's structures."]}}